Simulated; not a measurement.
{"formula": "Ag6Mo10O33", "space_group": "P-1", "property": "refractive index and optical absorption", "method": {"name": "r²SCAN by independent particles, moved to HSE06's gap, without excitons, local fields, phonons or spin–orbit coupling", "program": "dft", "known_error": "In our tests on 54 crystals with direct gaps over 1.2 eV, it missed the refractive index measured below the gap by 3% on average, while Abbe numbers were about a quarter too high, and absorption near the edge was often only half the measured."}, "notes": ["The onsets share the error of HSE06's gap. In our tests on 25 oxides of early transition metals to which it gave 2 to 4 eV, HSE06 missed the measured gap, mostly an edge of absorption, by 0.4 eV on average, and was usually too wide.", "Coordinates of k are in the reciprocal axes of the conventional cell.", "The remaining notes are on the crystal's structure and ground state.", "r²SCAN puts Cu's and Ag's filled d levels too high, so such a compound's gap is typically 0.8 to 1.5 eV too narrow, and can close."], "caution": "Some of these results are doubtful; see the notes after them.", "structure": {"cell": {"a": 7.527, "b": 8.18, "c": 11.269, "alpha": 83.68, "beta": 77.36, "gamma": 74.75}, "sites": [["Ag", "2i", 0.1606, 0.478, 0.2098], ["Ag", "2i", 0.347, 0.0146, 0.2474], ["Ag", "2i", 0.494, 0.4472, 0.7621], ["Mo", "2i", 0.0678, 0.7647, 0.5074], ["Mo", "2i", 0.1505, 0.2041, 0.97], ["Mo", "2i", 0.182, -0.0007, 0.6842], ["Mo", "2i", 0.2904, 0.797, 0.9836], ["Mo", "2i", 0.4348, 0.2281, 0.4922], ["O", "1a", 0, 0, 0], ["O", "2i", 0.0302, 0.0115, 0.3764], ["O", "2i", 0.0373, 0.6201, 0.6264], ["O", "2i", 0.0993, 0.1713, 0.7742], ["O", "2i", 0.1054, 0.6686, 0.0218], ["O", "2i", 0.1787, 0.2122, 0.1181], ["O", "2i", 0.1778, 0.6512, 0.3814], ["O", "2i", 0.1864, 0.1756, 0.5188], ["O", "2i", 0.215, 0.8273, 0.7879], ["O", "2i", 0.2574, 0.3539, 0.8887], ["O", "2i", 0.2937, 0.8242, 0.5303], ["O", "2i", 0.327, 0.8006, 0.1301], ["O", "2i", 0.3484, 0.0065, 0.9208], ["O", "2i", 0.3915, 0.3826, 0.5917], ["O", "2i", 0.4049, 0.3306, 0.3531], ["O", "2i", 0.4432, 0.0148, 0.6216], ["O", "2i", 0.4839, 0.6509, 0.9147]], "relaxed_in": "r²SCAN", "starting_structure": "a calculated one from the Materials Project"}, "values": {"refractive_index_at_long_wavelengths": 2.3, "electronic_permittivity": 5.31, "refractive_index_at_589_nm": 2.41, "refractive_index_at_589_nm_by_polarisation": {"at 52° from a": 2.35, "at 37° from b": 2.38, "nearly perpendicular to the ab plane": 2.51}, "birefringence_at_long_wavelengths": 0.145, "birefringence_at_589_nm": 0.168, "abbe_number": 15, "onset_of_direct_absorption_at_1_per_μm_eV": 3.22, "onset_above_band_gap_eV": 0.1, "onset_of_direct_absorption_at_10_per_μm_eV": 3.7, "direct_absorption_at_589_nm_per_μm": 0, "efficiency_of_an_ideal_solar_cell_0.5_μm_thick_by_direct_absorption_percent": 2.5}, "ground_state": {"method": "r²SCAN", "program": "dft", "energy_above_hull_meV_per_atom": 15, "magnetic_order": "none"}, "notes_on_the_results": {"notes": ["Every transition is moved up by 1.09 eV, which makes the least direct gap 3.15 eV, as in HSE06. The band gap in HSE06 is 3.12 eV, and without phonons nothing is absorbed between the two.", "The transition across r²SCAN's least direct gap, at the zone-boundary point k = (0.5, 0, 0.5), is forbidden or nearly so: its Kane energy 2|p|²/m is under 0.01 eV. The first transition at that point whose mean Kane energy is 1 eV or more lies 1.67 eV higher.", "Some polarisation reaches 1 per μm at 3.18 eV, and at 3.45 eV all of them do, a spread of 0.28 eV. The first polarisation lies at 25° from b and the last at 45° from a, 85° apart.", "Up to 10 eV, the mean ε₂, smoothed, has a peak of 6.5 at 6.3 eV.", "Sunlight (AM1.5G) offers 1.3 mA/cm² above the band gap of 3.12 eV, of which a film 500 nm thick on a mirror, with no reflection at its front, absorbs 1.0. With only the radiative loss of a perfect absorber with that gap, a film's efficiency would be 2.5%.", "Spin–orbit coupling, which is left out, narrows the band gap by 0.05 eV, and may move the onsets by as much."]}, "run_times": {"this_property": ["HSE06 single point with band energies (49 atoms, 18 k-points, bands at 8 k-points): 1.9 min on 32 vCPUs (AMD EPYC).", "r²SCAN single point with independent-particle optics, 2 runs (49 atoms, 32 k-points): 50 s (1 k-point for the optics, 118 empty bands) and 79 min (192 empty bands) on 16 vCPUs (AMD EPYC).", "Together these used 22 vCPU-hours."]}}